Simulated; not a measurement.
{"formula": "CoRuAl2", "space_group": "P4/mmm", "property": "Bader charges", "method": {"name": "r²SCAN, with Bader's analysis of the density", "program": "our DFT code", "known_error": "In our tests on over 100 crystals, our DFT code's and VASP's mean charges of an element differed by 0.01 e in the median, and by about 0.3 e at most, in perchlorates, where our DFT code's match a calculation with all the electrons."}, "notes": ["A Bader charge is not an oxidation state: in a salt it's usually smaller, and in an alloy it also counts how the atoms share the space.", "Our own script averages the atoms' charges, and gives any maximum of the density on a bond between two like atoms of a non-metal or metalloid to those atoms.", "Electrons between the atoms, as in an electride, count as an atom's unless the density has a maximum there.", "The remaining notes are on the crystal's structure and ground state.", "r²SCAN puts the magnetic metals Cr, Fe and Co too low in energy beside many of their compounds, so one that has been made can seem unstable, most of all where that element is among its competing phases."], "caution": "The crystal's structure or ground state is in some doubt; see the notes after the results.", "values": {"mean_charges_e": {"Co": -1.34, "Ru": -2.7, "Al": 2.02}, "mean_basin_volumes_Å3": {"Co": 16.4, "Ru": 23.2, "Al": 5.1}}, "structure": {"cell": {"a": 4.095, "c": 2.974}, "sites": [["Co", "1a", 0, 0, 0], ["Ru", "1c", 0.5, 0.5, 0], ["Al", "2e", 0, 0.5, 0.5]], "relaxed_in": "r²SCAN", "starting_structure": "a calculated one from the Open Quantum Materials Database"}, "ground_state": {"method": "r²SCAN", "program": "our DFT code", "energy_above_hull_meV_per_atom": 9, "magnetic_order": "antiferromagnetic"}, "notes_on_the_results": {"notes": ["The remaining notes are on the crystal's structure and ground state.", "The crystal lies 9 meV per atom above another structure of this formula, one from the Materials Project in space group Fm-3m.", "DFT often gives a metal weak moments that the real one lacks, so this one's may not be real."]}, "run_times": {"this_property": ["Our DFT code, r²SCAN single point with Bader charges, 2 runs (8 atoms, 2,048 k-points, spin-polarised): 20 to 31 s each on 16 vCPUs (AMD EPYC)."]}}